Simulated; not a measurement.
{"formula": "V2OF7", "space_group": "Pc", "property": "relaxed structure and formation energy", "method": {"name": "r²SCAN+U+rVV10 (U = 1 eV on V)", "program": "dft", "known_error": "On oxides and halides with a U in our tests, it missed measured formation enthalpies by 0.03 eV per atom and volumes by 2% on average; but in 131 F-rich crystals, r²SCAN+rVV10, mostly without a U, made every volume smaller than the measured one, by 6% on average. Its competing phases and elements may have used any of our builds. Put on one zero, their energies agreed within 0.13 meV per atom in nine of ten, but about one magnetic run in fifty ended in another state."}, "notes": ["The energies of the metals with a U, and of O₂, F₂ and Cl₂, each have a shift that is fitted to measured formation enthalpies.", "In our tests on fluorides of Cr and Co, the method favoured the metal's higher valence by about 0.2 eV per metal atom, which bears on the energy above the hull.", "A label such as V1 counts that element's sites, in the structure's order.", "The formation energy is relative to V's fitted energy, O₂'s fitted energy and F₂'s fitted energy.", "In our tests on five chlorides and bromides, the gap in r²SCAN with a U was up to 1.5 eV too narrow. We have tested no fluoride, whose gap may be several eV too narrow.", "r²SCAN+U+rVV10 can choose the wrong magnetic order, or give one to a crystal that really has none.", "A U can give moments to a compound with one d electron that really has none, as it does the metal SrVO₃, and VO₂, whose ions really pair."], "caution": "Some of these results are doubtful; see the notes after them.", "values": {"formation_energy_eV_per_atom": -2.814, "energy_above_hull_meV_per_atom": 26, "band_gap_eV": 1.4, "gap_is_direct": true, "least_direct_gap_eV": 1.4, "density_g_per_cm3": 3.62, "volume_Å3_per_atom": 11.5, "magnetic_order": "ferromagnetic", "kind_of_order_is_decided_in_this_method": false, "net_moment_μB_per_formula_unit": 1.0, "dimensions_of_bonding": 3, "is_polar": true, "nearest_neighbours_Å": {"V–O": 1.61, "V–F": 1.71}, "neighbours": {"V1": "1 O at 1.61 Å and 5 F (2 at 1.72 and 3 at 1.94 to 2.14 Å) [VOF₅ octahedron, uneven bonds, angles 80 to 101°]", "V2": "5 F at 1.71 to 2.00 Å and 1 O at 2.07 Å [VF₅O octahedron, uneven bonds, angles 80 to 105°]", "O": "2 V at 1.61 and 2.07 Å (143° apart)", "F1, F4, F5 and F7": "1 V at 1.71 to 1.72 Å", "F2": "2 V at 1.94 and 2.00 Å (171° apart)", "F3": "2 V at 1.95 and 1.97 Å (131° apart)", "F6": "2 V at 1.83 and 2.14 Å (178° apart)"}, "shortest_distances_of_other_pairs_Å": {"V–V": 3.49}, "lowest_mixture_of_other_formulas": [{"formula": "VF4", "space_group": "P2_1/c", "share_of_atoms": 0.5, "formation_energy_eV_per_atom": -2.982}, {"formula": "VOF3", "space_group": "P2_1/c", "share_of_atoms": 0.5, "formation_energy_eV_per_atom": -2.7, "structure_is_from": "our own calculations"}], "energy_above_that_mixture_meV_per_atom": 26}, "structure": {"cell": {"a": 5.314, "b": 4.867, "c": 9.236, "beta": 105.73}, "sites": [["V", "2a", 0, 0.0574, 0], ["V", "2a", 0.3725, 0.5691, 0.2429], ["O", "2a", 0.2529, 0.086, 0.6118], ["F", "2a", -0.2243, -0.0207, 0.0968], ["F", "2a", 0.1577, 0.2484, 0.8625], ["F", "2a", 0.0589, 0.5898, 0.6032], ["F", "2a", 0.3893, 0.286, 0.3561], ["F", "2a", 0.5411, 0.4768, 1.117], ["F", "2a", 0.6638, 0.2646, 0.8633], ["F", "2a", 0.9055, 0.1966, 0.3666]], "relaxed_in": "r²SCAN+U+rVV10 (U = 1 eV on V)", "before_relaxation": {"source": "a calculated one from the Alexandria database", "space_group": "Pc", "cell": {"a": 6.32, "b": 5.337, "c": 10.267, "beta": 95.18}, "sites": [["V", "2a", 0, 0.018, 0], ["V", "2a", 0.3412, 0.4482, 0.38], ["O", "2a", 0.1917, 0.1637, 0.4459], ["F", "2a", 0.0643, 0.1182, 0.1632], ["F", "2a", 0.1233, 0.3459, 0.9632], ["F", "2a", 0.2572, 0.3925, 0.734], ["F", "2a", 0.5192, 0.2483, 0.3022], ["F", "2a", 0.5294, 0.4238, 0.9972], ["F", "2a", 0.8163, 0.1067, 0.8698], ["F", "2a", 0.8256, 0.2087, 0.5538]]}}, "notes_on_the_results": {"notes": ["DFT reaches this structure both by itself and after a learned potential has taken the relaxation's first steps. No distortion of lower symmetry was looked for, except any that an order of spins or orbitals brings, so the crystal may be unstable against one.", "The hull is built from a list of measured and predicted phases of these elements, in the same method. Most of those were relaxed by a learned potential and then loosely by DFT, which in a few left the potential's cell as it was. Where a further search of such a phase's structure and magnetic order ended lower and lowers the hull, that result counts.", "The lowest orders that were compared lie within 1 meV per magnetic atom of each other, so in this method the crystal would order only below about 10 K, if at all, unless other pairs of spins couple more strongly.", "The crystal's relaxation moved far from the starting structure.", "Through its 1 O and 5 F, each V shares corners with 4 V (V–O/F–V 131 to 178°).", "The crystal's strongest bonds, judged by their lengths, formed chains before its relaxation, and now form a three-dimensional network. A bond that joins them, V–F, has shortened from 3.23 to 2.00 Å.", "Another structure of this formula, one from the Materials Project in space group Cm, lies 47 meV per atom above the crystal.", "The magnetic order is undecided, since the lowest states are too close to rank with confidence.", "The gap depends on the order: in r²SCAN+U+rVV10 and on the same k-points, another state, with opposed spins and no net moment, has a gap that is 0.07 eV wider.", "Occupations of the d shells' natural orbitals, out of 1 for each spin, with U = 1 eV on V: V1, majority 0.37, 0.33, 0.31, 0.29, 0.22 and minority 0.36, 0.32, 0.29, 0.28, 0.22; V2, majority 0.97, 0.30, 0.28, 0.20 × 2 and minority 0.27, 0.25, 0.18, 0.17, 0.12.", "The electrons with a U may settle in several states, and this is the lowest that a search found in this cell.", "The band gap is direct, at the zone-boundary point k = (0.5, 0.5, 0). Both edges of the gap belong to the majority spin. The valence bands are as high at a point near k = (0.33, 0.5, −0.19), to within 0.01 eV. The conduction bands are as low at a point near k = (0.5, 0.36, 0), to within 0.01 eV. Here k is in the reciprocal axes of the conventional cell."]}, "run_times": {"relaxation_and_ground_state": ["The learned potential PET-OMat, first guess at the structure, which DFT may not use (20 atoms): 35 s on 4 vCPUs (AMD EPYC).", "r²SCAN+U+rVV10 single point, 28 runs (spin-polarised): from 8 s (20 atoms, 48 k-points, light settings) to 88 s (20 atoms, 168 k-points) on 16 vCPUs, summing to 11 min.", "r²SCAN+U+rVV10 single point, 3 runs (20 atoms, light settings): from 15 s (48 k-points) to 29 s (24 k-points, spin-polarised) on 4 vCPUs (Intel Xeon), summing to 72 s.", "r²SCAN+U+rVV10 search for the lowest filling of the orbitals, 3 runs (20 atoms, spin-polarised, light settings): from 51 s (12 k-points) to 92 s (8 k-points) on 4 vCPUs (Intel Xeon), summing to 3.8 min.", "r²SCAN+U+rVV10 relaxation, 4 runs (20 atoms, spin-polarised): from 11 s (48 k-points, 2 steps) to 61 s (32 k-points, 23 steps) on 16 vCPUs (AMD EPYC), summing to 1.8 min.", "r²SCAN+U+rVV10 single point with band energies, 2 runs (20 atoms, 168 k-points, spin-polarised): 19 s (bands at 31 k-points) and 29 s (bands at 114 k-points) on 16 vCPUs (AMD EPYC).", "Together these used 4.0 vCPU-hours."]}}